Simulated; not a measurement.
{"formula": "K2SnI4", "space_group": "Cmmm", "property": "orbital make-up of the electronic states", "method": {"name": "r²SCAN+rVV10, with Löwdin's projections of the states", "program": "our DFT code", "known_error": "In our tests on 61 crystals, our DFT code and VASP agreed within 0.05 eV on a centre and 1 point on a share nine times in ten, but another choice of orbitals often changes a share by 10 to 60% of itself, and typically moves a centre by 0.1 eV, or by 0.3 for an early metal's d and 0.7 for a metal's p."}, "notes": ["Our DFT code projects the states on free atoms' orbitals, made orthogonal by Löwdin's method, and our own script averages over energy, so counts and shares are approximate.", "A shell's centre is the mean energy of the middle 80% of its filled states, over all its element's atoms, and its marks are the means around their 10% and 90% points. Its count includes its share of the bonds, so a formally empty shell has one too.", "Energies are from the valence-band top, and states are counted down to −17 eV. A shell may have gaps between its marks, so its centre is a mean and needn't be a level. Weight in a distant band can pull a mark far out, and the centre too.", "The shares of the highest filled and the lowest empty state are means over any states that are degenerate with them. Those within 0.3 eV can differ, since a flatter band nearby can outweigh that state.", "The rest of the states lies in shells that aren't named, such as most elements' outer s, or in no orbital, as between the atoms. Most metals' empty p shells aren't projected on, so their neighbours' counts and shares take in part of that weight.", "These states are calculated without spin–orbit coupling, which would split I 5p and Sn 5p.", "The remaining notes are on the crystal's structure and ground state.", "The gap of a halide in r²SCAN+rVV10 is typically 25 to 35% too narrow, by our tests.", "With spin–orbit coupling a gap in r²SCAN+rVV10 is usually too narrow, so it needn't be nearer the real one than the gap without."], "structure": {"cell": {"a": 10.074, "b": 13.812, "c": 4.685}, "sites": [["K", "4e", 0.25, 0.25, 0], ["Sn", "2c", 0.5, 0, 0.5], ["I", "4g", 0.2803, 0, 0], ["I", "4j", 0, 0.2684, 0.5]], "relaxed_in": "r²SCAN+rVV10", "starting_structure": "a calculated one from the Alexandria database"}, "values": {"filled_shells": {"K 3p": {"electrons_per_atom": 6.0, "centre_eV": -13.1, "lower_mark_eV": -13.2, "upper_mark_eV": -12.9}, "Sn 5s": {"electrons_per_atom": 2.0, "centre_eV": -5.12, "lower_mark_eV": -7.0, "upper_mark_eV": -0.1}, "Sn 5p": {"electrons_per_atom": 1.6, "centre_eV": null, "lower_mark_eV": null, "upper_mark_eV": -1.9}, "I 5p": {"electrons_per_atom": 5.5, "centre_eV": -1.57, "lower_mark_eV": -2.6, "upper_mark_eV": -0.8}}, "shares_within_0.3_eV_of_the_valence_band_top_percent": {"I 5p": 75, "Sn 5s": 23, "the rest": 2}, "shares_within_0.3_eV_of_the_conduction_band_bottom_percent": {"Sn 5p": 73, "I 5p": 15, "the rest": 12}, "shares_of_the_highest_filled_state_percent": {"I 5p": 76, "Sn 5s": 23, "the rest": 1}, "shares_of_the_lowest_empty_state_percent": {"Sn 5p": 73, "I 5p": 13, "the rest": 14}}, "ground_state": {"method": "r²SCAN+rVV10", "program": "our DFT code", "energy_above_hull_meV_per_atom": 23, "magnetic_order": "none"}, "notes_on_the_results": {"notes": ["Part of Sn 5p lies far down, among the s bands, which pull its lower mark down to −10.1 eV, and can pull its centre too, which comes out at −3.09 eV, so neither is given as a value.", "The highest energy at which K 3p holds most of the states is −13.03 eV, and the next band begins 0.85 eV above that."]}, "run_times": {"this_property": ["Our DFT code, r²SCAN+rVV10 single point with density of states (7 atoms, 54 k-points, 588-point k-mesh for the density of states): 20 s on 16 vCPUs (Intel Xeon)."]}}